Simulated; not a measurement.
{"formula": "HfAgIn2", "space_group": "P4/mmm", "property": "optical response and colour of a metal", "method": {"name": "r²SCAN", "program": "dft", "known_error": "In our tests on 21 metals, its reflectance near 633 nm missed the measured one by 4 percentage points in the median, but by 19 to 28 in copper, TiN and AuAl₂, and in an earlier test by 38 in VN."}, "notes": ["The spectrum is that of independent particles, without local fields or spin–orbit coupling. The free electrons' damping isn't calculated, but taken as 0.1 eV. The transitions between bands are smeared by 0.1 eV, and their lifetimes, which would smooth peaks and dips, are left out.", "A reflectance is a flat surface's at normal incidence, and the colour is that of its mirror reflection in daylight. They and ε are means over polarisations. The film is free-standing and has that mean ε, and the sunlight is AM1.5G. The sphere is far smaller than the wavelength, and a value for a range is a mean over photon energy.", "r²SCAN puts the filled d bands of Ag too high, so any transitions from them begin too low, in a true metal by some tenths of an eV.", "The lowest plasmon is taken as the first energy at which ε₁ rises through zero with an ε₂ under 2, or under 5 if that zero is sharp. The strongest peak of energy loss can lie far higher. Over 8 eV ε₁ often grazes zero, so the plasmon can be many eV wide, and another zero could have counted. Its energy hasn't been tested against measurement."], "values": {"unscreened_plasma_energy_of_free_electrons_eV": 4.82, "least_unscreened_plasma_energy_over_polarisations_eV": 4.6, "polarisation_of_plasmon_and_onset": "along c", "lowest_plasmon_eV": 12.6, "interband_onset_eV": null, "reflectance_percent": {"450 nm": 54, "550 nm": 57, "633 nm": 54, "650 nm": 53}, "permittivity_at_633_nm": {"ε1": 6.7, "ε2": 25}, "interband_ε2": {"0.5 eV": 20, "0.75 eV": 20, "1 eV": 19, "1.25 eV": 18, "1.5 eV": 19, "2 eV": 25, "3 eV": 13, "5 eV": 12}, "colour_CIELAB": {"L*": 80, "a*": -4, "b*": 3, "C*": 4}, "sunlight_absorbed_by_an_opaque_piece_percent": 45, "daylight_through_a_10_nm_film_percent": 18, "width_of_hyperbolic_range_eV": 0.0, "absorption_of_a_small_sphere_in_water_um2_per_um3": {"400 to 700 nm": 14, "700 to 1350 nm": 5.6}, "mean_interband_ε2_from_800_to_2500_nm": 19}, "structure": {"cell": {"a": 4.404, "c": 4.214}, "sites": [["Hf", "1a", 0, 0, 0], ["Ag", "1c", 0.5, 0.5, 0], ["In", "2e", 0, 0.5, 0.5]], "relaxed_in": "r²SCAN", "starting_structure": "a calculated one from the Alexandria database"}, "ground_state": {"method": "r²SCAN", "program": "dft", "energy_above_hull_meV_per_atom": 12, "magnetic_order": "none"}, "notes_on_the_results": {"notes": ["The free electrons' plasma energy is 4.82 eV (4.6 across c and 5.2 along c). The plasmon is given for light polarised along c, where the crystal conducts best. That polarisation's ε₁ first rises through zero at 1.35 eV, but with an ε₂ of 17 that is too damped to count as a plasmon. The lowest zero that is sharp, or has little loss, is the plasmon at 12.60 eV.", "Up to 8 eV, the mean ε₂ of the transitions between bands has a local peak of 25 at 2.1 eV. For light polarised along c, the ε₂ of the transitions between bands is already over 1 at 0.3 eV, the lowest energy that is looked at, so no onset is given. A clear window, in which it stays under 1 just above the plasmon, is looked for only where the plasmon lies under 5 eV.", "At 633 nm, depending on the polarisation, it reflects 55% across c and 52% along c, a contrast of 3 points.", "The absorption of a small sphere of it in water has no strong, clear peak between 0.5 and 5 eV, but rises to 47 μm² per μm³ by 5 eV. The sphere's plasmon needs ε₁ near −3.5 and a small ε₂.", "From 3.01 eV to 4.52 eV, ε₁ is negative for one polarisation and positive for another, and that is the widest of several such stretches. But to count as hyperbolic it has to be larger in size than ε₂ in both, and no such range is 0.05 eV wide. Within that stretch it comes nearest at 3.64 eV, where ε is −1.8 + 12i across c and 2.7 + 12i along c."]}, "run_times": {"this_property": ["r²SCAN single point with independent-particle optics (4 atoms, 686 k-points, 67 bands, k·p interpolation between the k-points): 37 s on 4 vCPUs (AMD EPYC)."]}}